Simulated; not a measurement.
{"formula": "Na3CaEu2BiSb2", "space_group": "Amm2", "property": "band gap", "method": {"name": "HSE06, without phonons or spin–orbit coupling", "program": "our DFT code", "known_error": "In our tests on three rock-salt chalcogenides of divalent europium, HSE06's gap was 1 to 1.5 eV narrower than the measured one, and we have no test on its other compounds."}, "notes": ["Whether the gap is direct is judged in the zone of the magnetic cell, which is twice as large as the crystal's primitive cell and folds its bands.", "With divalent europium this gap depends on the code: VASP's is usually about 0.3 eV narrower than our DFT code's.", "Spin–orbit coupling, which is left out, may narrow or close this gap.", "In our tests on 266 insulators with bismuth, it took 0.45 eV off the gap in the median, and up to 1.7.", "HSE06 with spin–orbit coupling isn't set up here for magnets.", "The remaining notes are on the crystal's structure and ground state.", "r²SCAN can make the volume of a compound of divalent Eu 5% too small.", "r²SCAN puts europium's filled 4f states too high, so the real gap may be much wider than r²SCAN's.", "The ground state's two gaps alone don't show whether spin–orbit coupling has inverted the bands.", "r²SCAN+rVV10 can choose the wrong magnetic order, or give one to a crystal that really has none."], "caution": "The crystal's structure or ground state is in some doubt; see the notes after the results.", "structure": {"cell": {"a": 4.78, "b": 13.905, "c": 8.116}, "sites": [["Na", "2a", 0, 0, 0], ["Na", "4d", 0, 0.1223, 0.3672], ["Ca", "2b", 0.5, 0, 0.6634], ["Eu", "4e", 0.5, 0.2114, 0.032], ["Bi", "2b", 0.5, 0, 0.2476], ["Sb", "4d", 0, 0.1643, 0.7429]], "relaxed_in": "r²SCAN+rVV10", "starting_structure": "a calculated one from the Open Quantum Materials Database"}, "values": {"band_gap_eV": 1.14, "gap_type": "direct", "least_direct_gap_eV": 1.14, "band_gap_with_spin_orbit_eV": null}, "ground_state": {"method": "r²SCAN+rVV10", "program": "our DFT code", "energy_above_hull_meV_per_atom": 2, "band_gap_eV": 0.2, "band_gap_with_spin_orbit_eV": 0.09, "magnetic_order": "antiferromagnetic", "kind_of_order_is_decided_in_this_method": false}, "notes_on_the_results": {"notes": ["The remaining notes are on the crystal's structure and ground state.", "The magnetic order is undecided, since the lowest states are too close to rank with confidence.", "The gap depends on the order: in r²SCAN+rVV10 and on the same k-points, another state, with a net moment of 14.0 μB per formula unit, has no gap."]}, "run_times": {"this_property": ["Our DFT code, HSE06 single point with band energies (18 atoms, 20 k-points, bands at 6 k-points, spin-polarised): 34 s on 32 vCPUs (AMD EPYC)."]}}